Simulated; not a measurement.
{"formula": "Sr2MgNi2", "space_group": "Immm", "property": "electric field gradients and quadrupole couplings", "method": {"name": "r²SCAN", "program": "our DFT code", "known_error": "In our tests on 74 crystals, 83 quadrupole couplings of various elements lay typically 10% from the measured ones, and within 25% four times in five, though small ones can be far off."}, "notes": ["The gradients are for atoms at rest. Vzz is the tensor's principal value of largest size. A coupling is the size of eQVzz/h, for the isotope's tabulated quadrupole moment Q (Stone, IAEA, INDC(NDS)-0833, 2021).", "The gradient at Ni is less sure than the known error says. In our repeats of gradients over 0.3 × 10²¹ V/m² that passed our other checks, our DFT code's and VASP's sizes differed by over a quarter at 17 of 48 sites of Ni and 12 of 44 of Ir, against 4% of all others."], "caution": "Some of these results are doubtful; see the notes after them.", "values": {"sites": {"Sr": {"Vzz_1e21_V_per_m2": 5.14, "asymmetry": 0.88, "isotope": "87Sr", "quadrupole_coupling_size_MHz": 37.9, "highest_NQR_line_MHz": 5.9}, "Mg": {"Vzz_1e21_V_per_m2": 1.76, "asymmetry": 0.44, "Vzz_axis": "along c", "isotope": "25Mg", "quadrupole_coupling_size_MHz": 8.47, "highest_NQR_line_MHz": 2.45}, "Ni": {"Vzz_1e21_V_per_m2": -0.56, "asymmetry": 0.73, "isotope": "61Ni", "quadrupole_coupling_size_MHz": 2.2, "highest_NQR_line_MHz": 1.19}}}, "structure": {"cell": {"a": 4.303, "b": 5.867, "c": 9.541}, "sites": [["Sr", "4i", 0, 0, 0.3002], ["Mg", "2b", 0, 0.5, 0.5], ["Ni", "4g", 0, 0.2974, 0]], "relaxed_in": "r²SCAN", "starting_structure": "a calculated one from the Alexandria database"}, "ground_state": {"method": "r²SCAN", "program": "our DFT code", "energy_above_hull_meV_per_atom": 141, "magnetic_order": "none"}, "notes_on_the_results": {"notes": ["At Sr and Ni, a coarser mesh of k-points may change the gradient by up to a quarter, or by 0.04 × 10²¹ V/m² where it is small.", "Where the asymmetry is near 1, Vzz's sign and axis say little."]}, "run_times": {"this_property": ["Our DFT code, r²SCAN single point with electric field gradients (5 atoms, 3,645 k-points): 15 s on 16 vCPUs (AMD EPYC).", "Our DFT code, r²SCAN single point with electric field gradients (5 atoms, 1,944 k-points): 33 s on 4 vCPUs (Intel Xeon).", "Together these used 6.2 vCPU-minutes."]}}